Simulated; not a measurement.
{"formula": "LaAgIn2", "space_group": "Cmcm", "property": "electric field gradients and quadrupole couplings", "method": {"name": "r²SCAN", "program": "dft", "known_error": "In our tests on 74 crystals, 83 quadrupole couplings of various elements lay typically 10% from the measured ones, and within 25% four times in five, though small ones can be far off."}, "notes": ["The gradients are for atoms at rest. Vzz is the tensor's principal value of largest size. A coupling is the size of eQVzz/h, for the isotope's tabulated quadrupole moment Q (Stone, IAEA, INDC(NDS)-0833, 2021). A site's number counts its element's sites in the structure's order.", "Spin–orbit coupling is left out, which can move the gradients at and beside In. In our tests it moved some heavy elements' by next to nothing, and Bi's in Bi₂Se₃ by over half."], "caution": "Some of these results are doubtful; see the notes after them.", "structure": {"cell": {"a": 4.298, "b": 20.859, "c": 4.673}, "sites": [["La", "4c", 0, 0.107, 0.25], ["Ag", "4c", 0, 0.334, 0.25], ["In", "4c", 0, 0.4639, 0.25], ["In", "4c", 0, 0.7458, 0.25]], "relaxed_in": "r²SCAN", "starting_structure": "a calculated one from the Alexandria database"}, "values": {"sites": {"La": {"Vzz_1e21_V_per_m2": 4.26, "asymmetry": 0.06, "isotope": "139La", "quadrupole_coupling_size_MHz": 21.2, "highest_NQR_line_MHz": 4.54}, "Ag": {"Vzz_1e21_V_per_m2": -3.28, "asymmetry": 0.42}, "In1": {"Vzz_1e21_V_per_m2": 10.8, "asymmetry": 0.26, "Vzz_axis": "along a", "isotope": "115In", "quadrupole_coupling_size_MHz": 202, "highest_NQR_line_MHz": 33.5}, "In2": {"Vzz_1e21_V_per_m2": -11.6, "asymmetry": 0.2, "Vzz_axis": "along b", "isotope": "115In", "quadrupole_coupling_size_MHz": 216, "highest_NQR_line_MHz": 36.0}}}, "ground_state": {"method": "r²SCAN", "program": "dft", "energy_above_hull_meV_per_atom": 16, "magnetic_order": "none"}, "notes_on_the_results": {"notes": ["By Löwdin's projections, In1's p orbital along the axis of Vzz holds 0.76 electrons, and the two across it 0.82 each on average; In2's p orbital along the axis of Vzz holds 0.97 electrons, and the two across it 0.71 each on average. These counts move charge from anions to cations, so they compare only between sites with like neighbours, and to about 0.03 electron. In our tests such counts followed large changes of a gradient, but not always those of about 10%.", "At La and Ag, a coarser mesh of k-points may change the gradient by up to a quarter, or by 0.04 × 10²¹ V/m² where it is small.", "The remaining notes are on the crystal's structure and ground state.", "Another structure of this formula, one from Alexandria in space group Cmcm too but with its atoms arranged differently, lies 10 meV per atom below the crystal."]}, "run_times": {"this_property": ["r²SCAN single point with electric field gradients, 2 runs (8 atoms): 18 s (900 k-points) and 30 s (1,980 k-points) on 16 vCPUs (Intel Xeon).", "r²SCAN single point (8 atoms, 432 k-points): 39 s on 4 vCPUs (Intel Xeon).", "Together these used 15 vCPU-minutes."]}}